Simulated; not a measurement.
{"formula": "ScTiO", "space_group": "P4/nmm", "property": "magnetic ground state among collinear orders", "method": {"name": "r²SCAN", "program": "dft", "known_error": "On oxides and halides that come out as metals without a U in our tests, it told rightly whether a magnet has a net moment or is an antiferromagnet in 25 of 44, and gave moments to 32 of 38 that have no magnetic order. Its competing phases and elements may have used one too. Put on one zero, their energies agreed within 0.13 meV per atom in nine of ten, but about one magnetic run in fifty ended in another state."}, "notes": ["The moments are spins alone, and a site's is that within a sphere whose radius is about 0.4 of its atom's shortest bond.", "Without a U, r²SCAN can turn an insulating oxide or halide with moments into a metal.", "r²SCAN can give a metal moments that are too large, or that the real one lacks, and can choose the wrong order."], "caution": "Some of these results are doubtful; see the notes after them.", "values": {"magnetic_order": "antiferromagnetic", "kind_of_order_is_decided_in_this_method": true, "net_moment_μB_per_formula_unit": 0.0, "site_moments_μB": {"Ti": [0.59, -0.59]}, "list_of_orders": [{"order": "the ground state's order (spins opposed in half of the Ti–Ti pairs at 2.63 Å, all at 3.22 Å and half at 6.77 Å)", "energy_meV_per_magnetic_atom": -9.4}, {"order": "spins opposed in none of the Ti–Ti pairs at 2.63 Å, none at 3.22 Å and all at 6.77 Å", "energy_meV_per_magnetic_atom": -4.5}, {"order": "parallel spins", "energy_meV_per_magnetic_atom": 0}, {"order": "spins opposed in 1/4 of the Ti–Ti pairs at 2.63 Å, half at 3.22 Å and 1/4 at 6.77 Å (0.4 μB on Ti)", "energy_meV_per_magnetic_atom": 11.0}]}, "structure": {"origin_choice": 2, "cell": {"a": 3.191, "c": 7.862}, "sites": [["Sc", "2c", 0.25, 0.25, 0.1511], ["Ti", "2c", 0.25, 0.25, 0.5936], ["O", "2c", 0.25, 0.25, 0.872]], "relaxed_in": "r²SCAN", "starting_structure": "a calculated one from the Alexandria database"}, "ground_state": {"method": "r²SCAN", "program": "dft", "energy_above_hull_meV_per_atom": 29}, "notes_on_the_results": {"notes": ["By their coarse meshes of k-points, the list's energies can be several meV off.", "Spins are opposed in half of the Ti–Ti pairs at 2.69 Å and in all at 3.19 Å. The spins form alternating (110) layers, 2.3 Å apart.", "This is the lowest state found from nine collinear starts. The list's distances and energies, per Ti, are from rougher runs with fewer k-points, on the structure relaxed from parallel spins. With the two compared states relaxed and with the full k-points, this state lies 32 meV per Ti below parallel spins. The list leaves out further states, from +24 up.", "In its magnetic order, a distortion strains the crystal by up to 1.0%, which is averaged out in the structure that is given."]}}